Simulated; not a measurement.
{"formula": "Nb8Pd", "space_group": "I4/mmm", "property": "optical response and colour of a metal", "method": {"name": "r²SCAN", "program": "dft", "known_error": "In our tests on 21 metals, its reflectance near 633 nm missed the measured one by 4 percentage points in the median, but by 19 to 28 in copper, TiN and AuAl₂, and in an earlier test by 38 in VN."}, "notes": ["The spectrum is that of independent particles, without local fields or spin–orbit coupling. The free electrons' damping isn't calculated, but taken as 0.1 eV. The transitions between bands are smeared by 0.1 eV, and their lifetimes, which would smooth peaks and dips, are left out.", "A reflectance is a flat surface's at normal incidence, and the colour is that of its mirror reflection in daylight. They and ε are means over polarisations. The film is free-standing and has that mean ε, and the sunlight is AM1.5G. The sphere is far smaller than the wavelength, and a value for a range is a mean over photon energy.", "The lowest plasmon is taken as the first energy at which ε₁ rises through zero with an ε₂ under 2, or under 5 if that zero is sharp. The strongest peak of energy loss can lie far higher. Over 8 eV ε₁ often grazes zero, so the plasmon can be many eV wide, and another zero could have counted. Its energy hasn't been tested against measurement."], "structure": {"cell": {"a": 9.73, "c": 3.358}, "sites": [["Nb", "8h", 0.3331, 0.3331, 0], ["Nb", "8i", 0.3304, 0, 0], ["Pd", "2a", 0, 0, 0]], "relaxed_in": "r²SCAN", "starting_structure": "a guess, made by putting other elements into another crystal's structure, and relaxing or resizing it with learned potentials"}, "values": {"unscreened_plasma_energy_of_free_electrons_eV": 5.09, "least_unscreened_plasma_energy_over_polarisations_eV": 4.71, "polarisation_of_plasmon_and_onset": "along c", "lowest_plasmon_eV": 11.05, "interband_onset_eV": null, "reflectance_percent": {"450 nm": 57, "550 nm": 63, "633 nm": 66, "650 nm": 66}, "permittivity_at_633_nm": {"ε1": -10, "ε2": 25}, "interband_ε2": {"0.5 eV": 118, "0.75 eV": 96, "1 eV": 70, "1.25 eV": 49, "1.5 eV": 37, "2 eV": 25, "3 eV": 17, "5 eV": 15}, "plasmonic_quality_−ε1/ε2_at_633_nm": 0.39, "colour_CIELAB": {"L*": 83, "a*": 0, "b*": 5, "C*": 5}, "sunlight_absorbed_by_an_opaque_piece_percent": 30, "daylight_through_a_10_nm_film_percent": 18, "width_of_hyperbolic_range_eV": 0.0, "absorption_of_a_small_sphere_in_water_um2_per_um3": {"400 to 700 nm": 13, "700 to 1350 nm": 2.8}, "mean_interband_ε2_from_800_to_2500_nm": 71}, "ground_state": {"method": "r²SCAN", "program": "dft", "energy_above_hull_meV_per_atom": 7, "magnetic_order": "none"}, "notes_on_the_results": {"notes": ["The free electrons' plasma energy is 5.09 eV (4.7 across c and 5.8 along c). The plasmon is given for light polarised along c, where the crystal conducts best. That polarisation's ε₁ first rises through zero at 3.94 eV, but with an ε₂ of 14 that is too damped to count as a plasmon. The lowest zero that is sharp, or has little loss, is the plasmon at 11.05 eV.", "Up to 8 eV, the mean ε₂ of the transitions between bands has a local peak of 18 at 4.6 eV. For light polarised along c, the ε₂ of the transitions between bands is already over 1 at 0.3 eV, the lowest energy that is looked at, so no onset is given. A clear window, in which it stays under 1 just above the plasmon, is looked for only where the plasmon lies under 5 eV.", "The absorption of a small sphere of it in water has no strong, clear peak between 0.5 and 5 eV, but rises to 32 μm² per μm³ by 5 eV. The sphere's plasmon needs ε₁ near −3.5 and a small ε₂.", "From 3.94 eV to 4.22 eV, ε₁ is negative for one polarisation and positive for another. But to count as hyperbolic it has to be larger in size than ε₂ in both, and no such range is 0.05 eV wide. Within that stretch it comes nearest at 4.17 eV, where ε is −1.0 + 18i across c and 0.96 + 18i along c.", "The remaining notes are on the crystal's structure and ground state.", "An estimate puts this formula's other structure higher. It rests on a stored DFT result in the DFT code's r²SCAN+rVV10, shifted by a fit to the scale of the DFT code's r²SCAN. Only the shift depends on a structure that a learned potential relaxed."]}, "run_times": {"this_property": ["r²SCAN single point with independent-particle optics (9 atoms, 375 k-points, 93 empty bands): 14 min on 4 vCPUs (AMD EPYC)."]}}